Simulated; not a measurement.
{"formula": "Ba2Co(SeO3)2Cl2", "space_group": "Pnnm", "property": "band gap and magnetic moments under pressure", "method": {"name": "r²SCAN+U (U = 2.3 eV on Co), from cells of slightly less and more volume with the shape and atoms relaxed, at 0 K", "program": "dft", "known_error": "In our tests of r²SCAN on nine mostly stiff crystals without moments, the gap's dE/d ln V was on average 1.0 eV from the measured one and its dE/dP 7 meV per GPa, though a soft crystal's error per GPa can be many times that, and those tests say nothing of a magnet's slopes."}, "notes": ["The remaining notes are on the crystal's structure and ground state.", "In our tests on oxides, the gap in r²SCAN with a U missed measured ones by 0.5 eV on average, and was about as often too wide as too narrow.", "r²SCAN+U can choose the wrong magnetic order, or give one to a crystal that really has none."], "caution": "Some of these results are doubtful; see the notes after them.", "structure": {"cell": {"a": 6.781, "b": 12.687, "c": 5.398}, "sites": [["Ba", "4g", 0.2981, 0.269, 0], ["Co", "2a", 0, 0, 0], ["Se", "4g", 0.2459, 0.5728, 0], ["Cl", "4g", 0.3218, 0.897, 0], ["O", "4g", 0.0881, 0.6745, 0], ["O", "8h", 0.1005, 0.1086, 0.2599]], "relaxed_in": "r²SCAN+U (U = 2.3 eV on Co)", "starting_structure": "a measured one from the Crystallography Open Database"}, "values": {"gap_slope_with_pressure_meV_per_GPa": -12.3, "gap_slope_with_log_volume_eV": 0.65, "least_direct_gap_slope_with_log_volume_eV": 0.39, "log_moment_slope_with_log_volume": -0.01, "hydrostatic_bulk_modulus_GPa": 53.3}, "ground_state": {"method": "r²SCAN+U", "program": "dft", "energy_above_hull_meV_per_atom": 0, "band_gap_eV": 3.73, "magnetic_order": "antiferromagnetic"}, "notes_on_the_results": {"notes": ["With 2% less and more volume (steps of 0.02 in ln V), and the shape and atoms relaxed, in the same magnetic order, the pressure changes by +1.13 and −1.01 GPa, which is a bulk modulus of 53.3 GPa. Each 1% of volume changes a by 0.31%, b by 0.50% and c by 0.19%.", "The r²SCAN+U gap changes by −15 meV when squeezed and by +12 meV when stretched, so dE/d ln V is 0.65 eV and dE/dP is −12.3 meV per GPa.", "The least direct gap changes by −9 meV when squeezed and by +6 meV when stretched, so its dE/d ln V is 0.39 eV and its dE/dP is −7.3 meV per GPa.", "The integral of the spin density's size, which is 0.23 μB per atom, changes by +0.02% when squeezed and by −0.02% when stretched, so d ln m/d ln V is −0.01.", "A slope of under 1 eV in the volume is within the method's error, so even its sign is unsure."]}, "run_times": {"this_property": ["r²SCAN+U relaxation in a fixed cell, 8 runs (52 atoms, 54 k-points, spin-polarised): from 2.1 min (3 steps) to 3.6 min (6 steps) on 16 vCPUs (AMD EPYC), summing to 21 min.", "r²SCAN+U single point with band energies, 3 runs (52 atoms, 54 k-points, bands at 21 k-points, spin-polarised): 90 s to 1.8 min each on 16 vCPUs (AMD EPYC), summing to 5.0 min.", "Together these used 7.0 vCPU-hours."]}}